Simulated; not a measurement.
{"molecule": "TiFCl", "what": "How chlorofluorotitanium ionises, takes up an electron and breaks into ions, in the gas", "formula": "ClFTi", "about": "Each species is calculated as one molecule in vacuum, in its lowest form found. Molecules are chosen to fill series, and some have never been made.", "series": ["The ions of MFCl, in the gas", "The ions of TiClX, in the gas", "The ions of TiFX, in the gas", "The ions of TiFₙCl, in the gas", "The ions of TiF₂₋ₙClₙ, in the gas", "The ions of TiFClₙ, in the gas", "Ions by the loss of F from MFCl, in the gas", "Ions by the loss of X from TiClX, in the gas", "Ions by the loss of F from TiFX, in the gas", "Ions by the loss of F from TiFₙCl, in the gas", "Ions by the loss of F from TiFClₙ, in the gas", "Ions by the loss of Cl from MFCl, in the gas", "Ions by the loss of Cl from TiClX, in the gas", "Ions by the loss of X from TiFX, in the gas", "Ions by the loss of Cl from TiFₙCl, in the gas", "Ions by the loss of Cl from TiFClₙ, in the gas"], "method": {"program": "PySCF 2.15.1, with density fitting. Our own code converges most of its orbitals, by direct minimisation, moves the atoms, and does some of its sums in a faster order.", "structures": "Relaxed in ωB97X-D3(BJ) and def2-TZVP (def2-SVP on C and H past 12 atoms), with core potentials beyond Kr, and with diffuse s and p functions for an anion. Differences of its forces gave the harmonic vibrations. Hirshfeld's charges and spins rest on spherical, spin-restricted Hartree–Fock atoms in their ground configurations, with fractional fillings.", "search": "A neutral's shapes, conformers and spins were searched with the learned potential OrbMol-v2, and then with DFT. Each ion was relaxed in its likely spins, first in def2-SVP, from the neutral's structure, from forms that the potential proposed and, with up to 8 atoms, from stretched and bent ones. It's the lowest form that any start reached, even if its bonds changed. Other isomers weren't searched for, and may lie lower.", "energies": "Differences of single points on those structures, with all electrons and scalar relativity (X2C), in x2c-TZVPPall with diffuse s, p and d functions (on H, x2c-TZVPall with a diffuse s). Each electronic state is the lowest found in ωB97X-D3(BJ), and the other methods start from it. Open shells are unrestricted, and so is a singlet where that was found to lower it. The main method is ωB97M-V, whose VV10 term is added after convergence, and B2GP-PLYP is a double hybrid. Each species has the spin that is lowest in ωB97M-V, unless all three other functionals put another lower. PBE0, and r²SCAN more so, tend to spread a hole or an extra electron too widely, which makes such ions too stable. An anion counts only if it holds its electron, in ωB97M-V and at its own structure, since the energy of one that doesn't depends on the basis.", "CCSD(T)": "On BHandHLYP's determinant of the same state, in x2c-QZVPPall with diffuse s to f functions (on H, x2c-TZVPPall with diffuse s and p). The empty orbitals are cut to the natural ones with fillings over about 10⁻⁴, and MP2 adds the rest. The valence is correlated, with the outer core of groups 1 to 12 and the filled d shell of groups 13 and 14. It isn't extrapolated to a complete basis.", "shared_terms": "Every method's value includes the same spin–orbit shift, from two-component X2C with Boettger's screening, in a split-valence basis, with 30% exact and 70% non-collinear Slater exchange, whose spin part is scaled where a transition metal's spin would otherwise change. In tests that scaling itself lowered a state by up to 0.14 eV (2% of an ionisation energy), and which states had it isn't recorded. The shift can also miss much of a degenerate level's lowering, which matters most in small radicals of heavy metals. Adiabatic values and thresholds are for 0 K, with the same unscaled zero-point energies. Vertical ones have none. An affinity is positive where the anion lies below the neutral.", "neutrals_whose_search_was_refined_in_PBE0-D3(BJ)_in_dft": ["TiCl", "TiF"]}, "checks_against_measurements": ["On 24 measured vertical ionisation energies of transition metals' compounds (d⁰ and d¹⁰ halides and oxides, metallocenes and two carbonyls), ωB97M-V is off by a mean of 0.22 eV (2.3%), which passes the limit of 5% that was set beforehand, as do its trends. Its mean signed error is -0.7%, and its largest is 0.64 eV. Its differences between related molecules are 32% off, and 27 of the 30 that are clearly not zero have the right sign. The other methods' mean errors are PBE0-D3(BJ) 3.5% on 24, r²SCAN-D4 4.2% on 24, B2GP-PLYP-D3(BJ) 4.2% on 24, CCSD(T) 1.6% on 16.", "On 23 measured adiabatic ionisation energies of transition metals' compounds (small oxides, carbonyls, Cp compounds and three monofluorides), ωB97M-V is off by a mean of 0.22 eV (2.9%), which passes the limit of 5% that was set beforehand, as do its trends. It had no case like this one, so this counts as unchecked.", "On 36 measured adiabatic electron affinities of transition metals' compounds (mostly oxides and carbonyls, with only two halides), ωB97M-V is off by a mean of 0.20 eV (9.8%), which passes the limit of 12% that was set beforehand, as do its trends. It had no case like this one, so this counts as unchecked.", "On 14 measured vertical detachment energies (two thirds of them of metal halides' closed-shell anions), ωB97M-V is off by a mean of 0.13 eV (2.7%), but that is too few to judge. It gave no value for 1 more. Its mean signed error is -2.0%, and its largest is 0.22 eV. Its differences between related molecules are 17% off, and 5 of the 5 that are clearly not zero have the right sign. The other methods' mean errors are PBE0-D3(BJ) 11.1% on 14, r²SCAN-D4 15.0% on 14, B2GP-PLYP-D3(BJ) 5.4% on 14, CCSD(T) 1.2% on 14.", "On 16 measured thresholds of dissociative ionisation (of halomethanes, three hydrides and three carbonyls), ωB97M-V is off by a mean of 0.25 eV (2.1%), which passes the limit of 3% that was set beforehand, as do its trends. It had no case like this one, so this counts as unchecked.", "Vertical affinities and the other thresholds have no check of their own."], "check_of_the_search": "120 of these molecules, of up to 25 atoms, were drawn at random and calculated again from other starts, with twice the search. Of 63 main-group ones, 59 kept their ionisation energies and adiabatic affinity within 0.05 eV (about 0.5% of an ionisation energy), and in 1 a value changed by over 0.2 eV or only one search found the ion. Of 57 with a transition metal, 54 kept their ionisation energies and adiabatic affinity within 0.05 eV (about 0.5% of an ionisation energy), and in none a value changed by over 0.2 eV or only one search found the ion.", "check_in_a_second_code": "Psi4 1.11 repeated ωB97M-V's single points for 56 small molecules drawn at random, from its own first guess and with no search for the electronic state. Of 99 adiabatic ionisation energies and affinities, 88 agree within 0.02 eV (about 0.2% of an ionisation energy, or 1% of an affinity), and 9 differ by over 0.1 eV. In 8 of those Psi4's total energies are the higher, as they would be if it stopped in a higher state. The median difference is 0.3 meV. ", "doubts": ["Some of these results are doubtful; see the notes after them."], "ionisation": {"vertical_ionisation_energy": {"eV": {"ωB97M-V": 8.2, "PBE0-D3(BJ)": 8.21, "r²SCAN-D4": 8.12, "B2GP-PLYP-D3(BJ)": 8.19, "CCSD(T)": 8.2}, "agreement": "They agree on its sign, and span 0.09 eV (1% of ωB97M-V's).", "of_which_eV": {"spin–orbit": 0.0}}, "adiabatic_ionisation_energy": {"eV": {"ωB97M-V": 7.97, "PBE0-D3(BJ)": 7.95, "r²SCAN-D4": 7.88, "B2GP-PLYP-D3(BJ)": 7.98, "CCSD(T)": 7.97}, "agreement": "They agree on its sign, and span 0.10 eV (1% of ωB97M-V's).", "of_which_eV": {"zero-point": 0.02, "spin–orbit": 0.0}}, "the_ion's_relaxation_from_the_neutral's_structure_in_ωB97M-V_eV": -0.25, "the_orbital_that_is_emptied_in_ωB97M-V": {"percent_on": {"Ti 3d": 53, "Ti 4s": 39, "beyond the free atoms' filled and partly filled shells": 4}, "rms_radius_Å": 1.5, "without_that_electron_it_is_a": "doublet"}}, "attachment": {"vertical_electron_affinity": {"eV": {"ωB97M-V": 1.12, "PBE0-D3(BJ)": 0.97, "r²SCAN-D4": 0.96, "B2GP-PLYP-D3(BJ)": 0.92, "CCSD(T)": 1.16}, "agreement": "They agree on its sign, and span 0.24 eV (21% of ωB97M-V's).", "of_which_eV": {"spin–orbit": 0.0}}, "adiabatic_electron_affinity": {"eV": {"ωB97M-V": 1.23, "PBE0-D3(BJ)": 1.01, "r²SCAN-D4": 1.01, "B2GP-PLYP-D3(BJ)": 1.08, "CCSD(T)": 1.23}, "agreement": "They agree on its sign, and span 0.22 eV (18% of ωB97M-V's).", "of_which_eV": {"zero-point": 0.01, "spin–orbit": 0.0}}, "anion's_vertical_detachment_energy": {"eV": {"ωB97M-V": 1.3, "PBE0-D3(BJ)": 1.11, "r²SCAN-D4": 1.12, "B2GP-PLYP-D3(BJ)": 1.12, "CCSD(T)": 1.29}, "agreement": "They agree on its sign, and span 0.19 eV (15% of ωB97M-V's).", "of_which_eV": {"spin–orbit": 0.0}}, "the_ion's_relaxation_from_the_neutral's_structure_in_ωB97M-V_eV": -0.1, "the_extra_electron's_orbital_in_the_relaxed_anion_in_ωB97M-V": {"percent_on": {"Ti 4s": 61, "Ti 3d": 36}, "rms_radius_Å": 2.1, "without_that_electron_it_is_a": "triplet"}}, "breaking": {"a_threshold_is": "The least energy that an electron has to bring, for two parts at rest in their lowest forms. An ion can appear later than that, since no barrier or rate of breaking is calculated, and attachment happens only at the molecule's resonances, which aren't calculated either. A negative threshold means that the step gives out energy. To break a bond into neutrals or an ion pair, an electron usually has to excite the molecule first, which can take several eV more than the energy given. Only the breaks that are listed were calculated, and another, such as one within a ligand or the loss of H2 or HX, may need less.", "breaks": [{"parts": [{"species": "TiCl", "name": "titanium monochloride", "spins": {"TiCl": "quartet", "TiCl⁺": "triplet", "TiCl⁻": "triplet"}, "in_ωB97M-V_eV": {"adiabatic ionisation energy": 6.91, "adiabatic electron affinity": 1.16}}, {"species": "F", "name": "fluorine atom", "spins": {"F": "doublet", "F⁺": "triplet", "F⁻": "singlet"}, "in_ωB97M-V_eV": {"adiabatic ionisation energy": 17.43, "adiabatic electron affinity": 3.34}}], "thresholds": [{"bond dissociation energy at 0 K": "TiFCl → TiCl + F", "eV": {"ωB97M-V": 6.38, "PBE0-D3(BJ)": 6.24, "r²SCAN-D4": 6.4, "B2GP-PLYP-D3(BJ)": 6.42, "CCSD(T)": 6.55}, "agreement": "They agree on its sign, and span 0.31 eV (5% of ωB97M-V's).", "of_which_eV": {"zero-point": -0.05, "spin–orbit": 0.0}}, {"dissociative ionisation": "e⁻ + TiFCl → TiCl⁺ + F + 2 e⁻", "eV": {"ωB97M-V": 13.29, "PBE0-D3(BJ)": 13.29, "r²SCAN-D4": 13.58, "B2GP-PLYP-D3(BJ)": 13.38, "CCSD(T)": 13.55}, "agreement": "They agree on its sign, and span 0.29 eV (2% of ωB97M-V's).", "of_which_eV": {"zero-point": -0.04, "spin–orbit": 0.0}, "dissociation_energy_of_TiFCl⁺_into_these_in_ωB97M-V_eV": 5.32}, {"dissociative ionisation": "e⁻ + TiFCl → TiCl + F⁺ + 2 e⁻", "eV": {"ωB97M-V": 23.81, "PBE0-D3(BJ)": 23.67, "r²SCAN-D4": 23.92, "B2GP-PLYP-D3(BJ)": 23.79, "CCSD(T)": 23.88}, "agreement": "They agree on its sign, and span 0.25 eV (1% of ωB97M-V's).", "of_which_eV": {"zero-point": -0.05, "spin–orbit": 0.0}, "dissociation_energy_of_TiFCl⁺_into_these_in_ωB97M-V_eV": 15.84}, {"dissociative attachment": "e⁻ + TiFCl → TiCl⁻ + F", "eV": {"ωB97M-V": 5.22, "PBE0-D3(BJ)": 5.26, "r²SCAN-D4": 5.52, "B2GP-PLYP-D3(BJ)": 5.29, "CCSD(T)": 5.26}, "agreement": "They agree on its sign, and span 0.30 eV (6% of ωB97M-V's).", "of_which_eV": {"zero-point": -0.05, "spin–orbit": 0.0}, "dissociation_energy_of_TiFCl⁻_into_these_in_ωB97M-V_eV": 6.44}, {"dissociative attachment": "e⁻ + TiFCl → TiCl + F⁻", "eV": {"ωB97M-V": 3.05, "PBE0-D3(BJ)": 3.02, "r²SCAN-D4": 3.11, "B2GP-PLYP-D3(BJ)": 3.07, "CCSD(T)": 3.21}, "agreement": "They agree on its sign, and span 0.19 eV (6% of ωB97M-V's).", "of_which_eV": {"zero-point": -0.05, "spin–orbit": 0.0}, "dissociation_energy_of_TiFCl⁻_into_these_in_ωB97M-V_eV": 4.27}, {"ion pair": "e⁻ + TiFCl → TiCl⁺ + F⁻ + e⁻", "eV": {"ωB97M-V": 9.96, "PBE0-D3(BJ)": 10.07, "r²SCAN-D4": 10.29, "B2GP-PLYP-D3(BJ)": 10.03, "CCSD(T)": 10.21}, "agreement": "They agree on its sign, and span 0.33 eV (3% of ωB97M-V's).", "of_which_eV": {"zero-point": -0.04, "spin–orbit": 0.0}}]}, {"parts": [{"species": "TiF", "name": "titanium monofluoride", "spins": {"TiF": "quartet", "TiF⁺": "triplet", "TiF⁻": "triplet"}, "in_ωB97M-V_eV": {"adiabatic ionisation energy": 6.82, "adiabatic electron affinity": 0.97}}, {"species": "Cl", "name": "chlorine atom", "spins": {"Cl": "doublet", "Cl⁺": "triplet", "Cl⁻": "singlet"}, "in_ωB97M-V_eV": {"adiabatic ionisation energy": 12.99, "adiabatic electron affinity": 3.59}}], "thresholds": [{"bond dissociation energy at 0 K": "TiFCl → TiF + Cl", "eV": {"ωB97M-V": 4.97, "PBE0-D3(BJ)": 4.89, "r²SCAN-D4": 4.98, "B2GP-PLYP-D3(BJ)": 5.0, "CCSD(T)": 5.08}, "agreement": "They agree on its sign, and span 0.19 eV (4% of ωB97M-V's).", "of_which_eV": {"zero-point": -0.03, "spin–orbit": -0.04}}, {"dissociative ionisation": "e⁻ + TiFCl → TiF⁺ + Cl + 2 e⁻", "eV": {"ωB97M-V": 11.79, "PBE0-D3(BJ)": 11.89, "r²SCAN-D4": 12.12, "B2GP-PLYP-D3(BJ)": 11.89, "CCSD(T)": 12.0}, "agreement": "They agree on its sign, and span 0.33 eV (3% of ωB97M-V's).", "of_which_eV": {"zero-point": -0.03, "spin–orbit": -0.04}, "dissociation_energy_of_TiFCl⁺_into_these_in_ωB97M-V_eV": 3.82}, {"dissociative ionisation": "e⁻ + TiFCl → TiF + Cl⁺ + 2 e⁻", "eV": {"ωB97M-V": 17.96, "PBE0-D3(BJ)": 17.86, "r²SCAN-D4": 18.01, "B2GP-PLYP-D3(BJ)": 17.88, "CCSD(T)": 17.98}, "agreement": "They agree on its sign, and span 0.15 eV (1% of ωB97M-V's).", "of_which_eV": {"zero-point": -0.03, "spin–orbit": -0.01}, "dissociation_energy_of_TiFCl⁺_into_these_in_ωB97M-V_eV": 9.98}, {"dissociative attachment": "e⁻ + TiFCl → TiF⁻ + Cl", "eV": {"ωB97M-V": 4.0, "PBE0-D3(BJ)": 4.08, "r²SCAN-D4": 4.26, "B2GP-PLYP-D3(BJ)": 4.08, "CCSD(T)": 3.99}, "agreement": "They agree on its sign, and span 0.27 eV (7% of ωB97M-V's).", "of_which_eV": {"zero-point": -0.04, "spin–orbit": -0.04}, "dissociation_energy_of_TiFCl⁻_into_these_in_ωB97M-V_eV": 5.23}, {"dissociative attachment": "e⁻ + TiFCl → TiF + Cl⁻", "eV": {"ωB97M-V": 1.38, "PBE0-D3(BJ)": 1.37, "r²SCAN-D4": 1.41, "B2GP-PLYP-D3(BJ)": 1.49, "CCSD(T)": 1.56}, "agreement": "They agree on its sign, and span 0.19 eV (14% of ωB97M-V's).", "of_which_eV": {"zero-point": -0.03, "spin–orbit": 0.0}, "dissociation_energy_of_TiFCl⁻_into_these_in_ωB97M-V_eV": 2.61}, {"ion pair": "e⁻ + TiFCl → TiF⁺ + Cl⁻ + e⁻", "eV": {"ωB97M-V": 8.21, "PBE0-D3(BJ)": 8.37, "r²SCAN-D4": 8.55, "B2GP-PLYP-D3(BJ)": 8.38, "CCSD(T)": 8.48}, "agreement": "They agree on its sign, and span 0.34 eV (4% of ωB97M-V's).", "of_which_eV": {"zero-point": -0.03, "spin–orbit": 0.0}}]}], "notes": ["In ωB97M-V the lowest dissociative ionisation here is e⁻ + TiFCl → TiF⁺ + Cl + 2 e⁻, at 11.79 eV. It's the lowest in the other methods too.", "In ωB97M-V the lowest dissociative attachment here is e⁻ + TiFCl → TiF + Cl⁻, at 1.38 eV. It's the lowest in the other methods too."]}, "structures": [{"species": "TiFCl", "spin": "triplet", "⟨S²⟩_in_ωB97M-V": 2.0, "spins_relaxed": ["singlet", "triplet"], "electronic_energies_of_other_low_spins_over_this_one_eV": {"singlet": {"ωB97M-V": 0.34, "PBE0-D3(BJ)": 0.41, "r²SCAN-D4": 0.44, "B2GP-PLYP-D3(BJ)": 0.44, "note": "This is a mixture of spins (⟨S²⟩ is 0.99 in ωB97M-V), so the pure singlet's gap may differ much. It's probably about twice as large."}}, "starts_relaxed": {"by the learned potential": 18, "by DFT": 10}, "in_ωB97X-D3(BJ)": {"parts": [{"part": "Ti", "count": 1, "Hirshfeld_charge_e": 0.56, "Hirshfeld_spin": 1.97}, {"part": "F", "count": 1, "distances_Å": {"Ti–F": 1.81}, "Hirshfeld_charge_e": -0.3, "Hirshfeld_spin": 0.02}, {"part": "Cl", "count": 1, "distances_Å": {"Ti–Cl": 2.244}, "Hirshfeld_charge_e": -0.26, "Hirshfeld_spin": 0.02}], "angles_degrees": {"Cl–Ti–F": [146]}, "zero_point_energy_eV": 0.072, "harmonic_wavenumbers_cm⁻¹": "80 406 684", "atoms_Å": "Ti 0.000 0.000 0.000; F -0.670 0.588 1.576; Cl 1.133 -1.622 -1.059"}}, {"species": "TiFCl⁺", "spin": "doublet", "⟨S²⟩_in_ωB97M-V": 0.75, "spins_relaxed": ["doublet", "quartet"], "starts_relaxed": {"by the learned potential": 24, "by DFT": 9}, "in_ωB97X-D3(BJ)": {"parts": [{"part": "Ti", "count": 1, "Hirshfeld_charge_e": 1.16, "Hirshfeld_spin": 1.0}, {"part": "F", "count": 1, "distances_Å": {"Ti–F": 1.716}, "Hirshfeld_charge_e": -0.15, "Hirshfeld_spin": -0.01}, {"part": "Cl", "count": 1, "distances_Å": {"Ti–Cl": 2.134}, "Hirshfeld_charge_e": -0.01, "Hirshfeld_spin": 0.0}], "angles_degrees": {"Cl–Ti–F": [130]}, "zero_point_energy_eV": 0.092, "harmonic_wavenumbers_cm⁻¹": "117 530 833", "atoms_Å": "Ti 0.000 0.000 0.000; F -0.611 0.283 1.578; Cl 1.013 -1.696 -0.807"}}, {"species": "TiFCl⁻", "spin": "doublet", "⟨S²⟩_in_ωB97M-V": 0.76, "spins_relaxed": ["doublet", "quartet"], "electronic_energies_of_other_low_spins_over_this_one_eV": {"quartet": {"ωB97M-V": 0.29, "PBE0-D3(BJ)": -0.04, "r²SCAN-D4": -0.02, "B2GP-PLYP-D3(BJ)": 0.21}}, "starts_relaxed": {"by the learned potential": 40, "by DFT": 16}, "in_ωB97X-D3(BJ)": {"parts": [{"part": "Ti", "count": 1, "Hirshfeld_charge_e": -0.22, "Hirshfeld_spin": 1.01}, {"part": "F", "count": 1, "distances_Å": {"Ti–F": 1.858}, "Hirshfeld_charge_e": -0.37, "Hirshfeld_spin": 0.0}, {"part": "Cl", "count": 1, "distances_Å": {"Ti–Cl": 2.32}, "Hirshfeld_charge_e": -0.41, "Hirshfeld_spin": 0.0}], "angles_degrees": {"Cl–Ti–F": [180]}, "zero_point_energy_eV": 0.061, "harmonic_wavenumbers_cm⁻¹": "32 43 322 594", "atoms_Å": "Ti 0.000 0.000 0.000; F -0.822 1.009 1.326; Cl 1.016 -1.254 -1.667"}}], "notes_on_the_results": {"doubts": ["In PBE0-D3(BJ) and r²SCAN-D4, TiFCl⁺ slid away from the electronic state that it started in.", "The methods disagree on the spin of TiFCl⁻: the quartet is lower in PBE0-D3(BJ) and r²SCAN-D4, by up to 0.04 eV. The relaxed TiFCl⁻ is taken as the doublet in every method.", "In the reference determinant of B2GP-PLYP-D3(BJ), TiFCl⁻ is a mixture of spins (⟨S²⟩ is 0.93, against 0.75 for a pure doublet), which makes B2GP-PLYP-D3(BJ) less sure.", "In the reference determinant of CCSD(T), TiFCl⁻ at the neutral's structure is a mixture of spins (⟨S²⟩ is 1.01, against 0.75 for a pure doublet), which makes CCSD(T) and B2GP-PLYP-D3(BJ) less sure."]}, "run_times": ["search over shapes, conformers and spins, with the learned potential OrbMol-v2 (3 atoms): 14 s on 4 vCPUs (AMD EPYC).", "ωB97X-D3(BJ) relaxations of a neutral species, with its vibrations, and its single points in four functionals and with spin–orbit coupling, and its ions at that structure, its Hartree–Fock orbitals and its dipole in small fields, in PySCF, 5 runs (1 to 3 atoms): 14 to 575 s each on 4 vCPUs (AMD EPYC, Intel Xeon).", "CCSD(T) in a quadruple-zeta basis, in PySCF, 3 runs (3 atoms): 71 to 552 s each on 8 vCPUs (AMD EPYC, Intel Xeon).", "search over the ions' shapes, conformers and spins, with the learned potential OrbMol-v2 (3 atoms): 24 s on 4 vCPUs (Intel Xeon).", "ωB97X-D3(BJ) relaxations of a cation, with its vibrations, and its single points in four functionals and with spin–orbit coupling, in PySCF, 5 runs (1 to 3 atoms): 10 to 167 s each on 4 vCPUs (AMD EPYC, Intel Xeon).", "ωB97X-D3(BJ) relaxations of an anion, with its vibrations, and its single points in four functionals and with spin–orbit coupling, in PySCF, 5 runs (1 to 3 atoms): 13 to 502 s each on 4 vCPUs (AMD EPYC).", "CCSD(T) in a quadruple-zeta basis, in PySCF, 12 runs (1 to 2 atoms): 6 to 219 s each on 4 vCPUs (AMD EPYC, Intel Xeon)."]}